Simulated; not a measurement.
{"formula": "YbZr4S8", "space_group": "R-3m", "property": "optical response and colour of a metal", "method": {"name": "r²SCAN", "program": "dft", "known_error": "In our tests on 21 metals, its reflectance near 633 nm missed the measured one by 4 percentage points in the median, but by 19 to 28 in copper, TiN and AuAl₂, and in an earlier test by 38 in VN."}, "notes": ["The spectrum is that of independent particles, without local fields or spin–orbit coupling. The free electrons' damping isn't calculated, but taken as 0.1 eV. The transitions between bands are smeared by 0.1 eV, and their lifetimes, which would smooth peaks and dips, are left out.", "A reflectance is a flat surface's at normal incidence, and the colour is that of its mirror reflection in daylight. They and ε are means over polarisations. The film is free-standing and has that mean ε, and the sunlight is AM1.5G. The sphere is far smaller than the wavelength, and a value for a range is a mean over photon energy.", "Correlation, which makes the electrons of a narrow f band heavier, is left out, so the real plasma energies are probably lower. r²SCAN misplaces the f levels of Yb, so the transitions from or to them are unreliable.", "The lowest plasmon is taken as the first energy at which ε₁ rises through zero with an ε₂ under 2, or under 5 if that zero is sharp. The strongest peak of energy loss can lie far higher.", "The remaining notes are on the crystal's structure and ground state.", "r²SCAN binds trivalent Yb too weakly, by about 0.6 eV for each Yb atom beyond its usual error, and divalent YbCl₂ by 0.4, in our tests against measurement. It also puts Yb's filled 4f levels too high, which narrows the gap of a compound of divalent Yb or closes it."], "structure": {"cell": {"a": 7.305, "c": 19.205}, "sites": [["Yb", "3a", 0, 0, 0], ["Zr", "3b", 0, 0, 0.5], ["Zr", "9d", 0.5, 0, 0.5], ["S", "6c", 0, 0, 0.2425], ["S", "18h", 0.1651, 0.8349, 0.579]], "relaxed_in": "r²SCAN", "starting_structure": "a guess, made by putting other elements into another crystal's structure, and relaxing or resizing it with learned potentials"}, "values": {"unscreened_plasma_energy_of_free_electrons_eV": 2.95, "least_unscreened_plasma_energy_over_polarisations_eV": 2.13, "polarisation_of_plasmon_and_onset": "across c", "lowest_plasmon_eV": 1.48, "interband_onset_eV": null, "width_of_clear_window_above_plasmon_eV": 0.0, "reflectance_percent": {"450 nm": 35, "550 nm": 23, "633 nm": 15, "650 nm": 14}, "permittivity_at_633_nm": {"ε1": 5.1, "ε2": 0.8}, "interband_ε2": {"0.5 eV": 10, "0.75 eV": 11, "1 eV": 6.2, "1.25 eV": 2.5, "1.5 eV": 1.1, "2 eV": 0.67, "3 eV": 6.6, "5 eV": 5.3}, "colour_CIELAB": {"L*": 54, "a*": -5, "b*": -18, "C*": 18}, "sunlight_absorbed_by_an_opaque_piece_percent": 69, "daylight_through_a_10_nm_film_percent": 77, "width_of_hyperbolic_range_eV": 0.07, "absorption_of_a_small_sphere_in_water_um2_per_um3": {"400 to 700 nm": 7.4, "700 to 1350 nm": 15}, "mean_interband_ε2_from_800_to_2500_nm": 6.4}, "ground_state": {"method": "r²SCAN", "program": "dft", "energy_above_hull_meV_per_atom": 0, "magnetic_order": "none"}, "notes_on_the_results": {"notes": ["The free electrons' plasma energy is 2.95 eV (3.3 across c and 2.1 along c). The plasmon is given for light polarised across c, where the crystal conducts best. With the transitions between bands, the lowest plasmon lies at 1.48 eV, where that polarisation's ε₁ rises through zero and ε₂, with the free electrons' part, is 1.6. By axis, the lowest plasmons are: 1.48 eV across c and none under 8 eV (a zero at 0.99 eV is too damped) along c.", "Up to 8 eV, the mean ε₂ of the transitions between bands has local peaks of 13 at 0.6 eV, 9.1 at 2.8 eV and 10 at 6.0 eV. For light polarised across c, the ε₂ of the transitions between bands is already over 1 at 0.3 eV, the lowest energy that is looked at, so no onset is given. But it falls under 1 higher up. Counting only energies below 5 eV, it stays there longest from 1.77 eV, and that stretch ends at 2.26 eV. It is over 1 at the plasmon, so no clear window, in which it would stay under 1, opens there.", "Between 0.5 and 5 eV, a small sphere of it in water absorbs with its most prominent peak at 1.32 eV, where its cross-section for each volume is 38 μm² per μm³ and ε is −2.9 + 2.5i for the polarisation that absorbs most. The sphere's plasmon needs ε₁ near −3.5 and a small ε₂.", "From 1.28 eV to 1.35 eV the crystal is hyperbolic: ε₁ is negative for one polarisation and positive for another, and in both larger in size than ε₂. The loss matters least at 1.31 eV, where ε is −3.1 + 2.6i across c and 2.2 + 1.9i along c. Its lower end is set by the positive ε₁, and just beyond it ε is 2.1 + 2.1i along c. Its upper end is set by the negative ε₁, and just beyond it ε is −2.1 + 2.1i across c."]}, "run_times": {"this_property": ["r²SCAN single point with independent-particle optics (13 atoms, 6×6×6 k-mesh, 170 bands, k·p interpolation between the k-points): 55 s on 4 vCPUs (AMD EPYC)."]}}